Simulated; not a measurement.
{"formula": "Ti2MnCu", "space_group": "P4/mmm", "property": "orbital make-up of the electronic states", "method": {"name": "r²SCAN, with Löwdin's projections of the states", "program": "our DFT code", "known_error": "In our tests on 61 crystals, our DFT code and VASP agreed within 0.05 eV on a centre and 1 point on a share nine times in ten, but another choice of orbitals often changes a share by 10 to 60% of itself, and typically moves a centre by 0.1 eV, or by 0.3 for an early metal's d and 0.7 for a metal's p."}, "notes": ["Our DFT code projects the states on free atoms' orbitals, made orthogonal by Löwdin's method, and our own script averages over energy, so counts and shares are approximate.", "A shell's centre is the mean energy of the middle 80% of its filled states, over all its element's atoms, and its marks are the means around their 10% and 90% points. Its count includes its share of the bonds, so a formally empty shell has one too.", "Energies are from the Fermi level, and states are counted down to −12 eV, or −17 for Ti 3d. A shell may have gaps between its marks, so its centre is a mean and needn't be a level. Weight in a distant band can pull a mark far out, and the centre too.", "Densities of states are of both spins, and are converged to about 5%, except beside narrow peaks and in dips. Those at the Fermi level are averaged over about 0.1 eV, so beside a steep edge they take in its tail.", "The rest of the states lies in shells that aren't named, such as most elements' outer s, or in no orbital, as between the atoms. Most metals' empty p shells aren't projected on, so their neighbours' counts and shares take in part of that weight."], "caution": "The crystal's structure or ground state is in some doubt; see the notes after the results.", "structure": {"cell": {"a": 3.023, "c": 5.959}, "sites": [["Ti", "2g", 0, 0, 0.2349], ["Mn", "1c", 0.5, 0.5, 0], ["Cu", "1d", 0.5, 0.5, 0.5]], "relaxed_in": "r²SCAN", "starting_structure": "a calculated one from the Open Quantum Materials Database"}, "values": {"filled_shells": {"Ti 3d": {"electrons_per_atom": 2.9, "centre_eV": -1.96, "lower_mark_eV": -4.0, "upper_mark_eV": -0.4}, "Mn 3d": {"electrons_per_atom": 6.0, "centre_eV": -1.62, "lower_mark_eV": -2.9, "upper_mark_eV": -0.7}, "Cu 3d": {"electrons_per_atom": 9.6, "centre_eV": -3.62, "lower_mark_eV": -4.2, "upper_mark_eV": -2.6}}, "states_at_the_fermi_level_per_eV_per_atom": 0.89, "mean_states_per_eV_per_atom_in_ranges_from_the_fermi_level": {"−1.5 to 0 eV": 1.05, "−0.3 to 0 eV": 0.78, "0 to 0.3 eV": 0.87, "0 to 1.5 eV": 0.94}, "shares_at_the_fermi_level_percent": {"Ti 3d": 59, "Mn 3d": 13, "Cu 3d": 7, "the rest": 22}, "states_at_the_fermi_level_per_eV_per_atom_of_its_element": {"Ti 3d": 1.04, "Mn 3d": 0.46, "Cu 3d": 0.24}}, "ground_state": {"method": "r²SCAN", "program": "our DFT code", "energy_above_hull_meV_per_atom": 15, "magnetic_order": "none"}, "notes_on_the_results": {"notes": ["Within 1.5 eV of the Fermi level the density of states, per eV and atom and averaged over about 0.1 eV, is highest (2.16) at the upper end of that range. Within 1.5 eV of the Fermi level it is lowest (0.31) at +0.70 eV.", "The remaining notes are on the crystal's structure and ground state.", "Learned potentials relaxed some other structures of this formula and put them higher, and DFT didn't calculate them, so one may still be lower."]}, "run_times": {"this_property": ["Our DFT code, r²SCAN single point with density of states (4 atoms, 864 k-points, 5,324-point k-mesh for the density of states): 25 s on 4 vCPUs (AMD EPYC)."]}}